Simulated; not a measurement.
{"series": "The ions of Ti(NH2)X2, in the gas", "what_changes": "the ligand X", "about": "These values are gathered from the members' own records, and the series may have further members that aren't given here. A pair of members is compared in the methods that have both. The methods disagree on it if two put it in opposite orders, each by more than any stated margin, and it's otherwise too close to tell if one is within that margin. Signs are counted likewise. A percentage is null where the mean size is within the margin. Agreement between methods doesn't show that they're right.", "quantities": [{"quantity": "the vertical ionisation energy, in eV", "methods_and_checks": ["Single points in PySCF, in a triple-zeta basis with diffuse functions (quadruple zeta for CCSD(T)), on ωB97X-D3(BJ) structures, with a shared spin–orbit shift and, unless the value is vertical, zero-point energy. A member may never have been made. The check that follows covers only the members that are marked as within it. On 24 measured vertical ionisation energies of transition metals' compounds (d⁰ and d¹⁰ halides and oxides, metallocenes and two carbonyls), ωB97M-V is off by a mean of 0.22 eV (2.3%), which passes the limit of 5% that was set beforehand, as do its trends."], "members": [{"member": "TiF2(NH2) (X = F)", "note": "CCSD(T) is unsure, since its triples move it by 0.61 eV for this value.", "ωB97M-V": 8.49, "PBE0-D3(BJ)": 8.41, "r²SCAN-D4": 8.09, "B2GP-PLYP-D3(BJ)": 8.23, "CCSD(T)": 8.28}, {"member": "TiCl2(NH2) (X = Cl)", "note": "CCSD(T) is unsure, since its triples move it by 0.71 eV for this value.", "ωB97M-V": 8.49, "PBE0-D3(BJ)": 8.32, "r²SCAN-D4": 8.0, "B2GP-PLYP-D3(BJ)": 8.06, "CCSD(T)": 8.17}, {"member": "Ti(NH2)(NMe2)2 (X = NMe2, dimethylamido)", "ωB97M-V": 6.12, "PBE0-D3(BJ)": 5.94, "r²SCAN-D4": 5.72, "B2GP-PLYP-D3(BJ)": 5.64}], "agreement": {"margin": 0.05, "all methods": {"on_each_member's_sign": {"agree": 3, "disagree": 0}, "on_each_pair's_order": {"agree": 2, "disagree": 0, "too_close_to_tell": 1}}, "PBE0-D3(BJ) against ωB97M-V": {"on_each_member's_sign": {"agree": 3, "disagree": 0}, "on_each_pair's_order": {"agree": 2, "disagree": 0, "too_close_to_tell": 1}, "mean_difference": -0.143, "mean_absolute_difference_as_percent_of_the_mean_size": 1.9, "mean_absolute_difference_in_changes_between_members_as_percent_of_their_mean_size": 4.2}, "r²SCAN-D4 against ωB97M-V": {"on_each_member's_sign": {"agree": 3, "disagree": 0}, "on_each_pair's_order": {"agree": 2, "disagree": 0, "too_close_to_tell": 1}, "mean_difference": -0.43, "mean_absolute_difference_as_percent_of_the_mean_size": 5.6, "mean_absolute_difference_in_changes_between_members_as_percent_of_their_mean_size": 3.8}, "B2GP-PLYP-D3(BJ) against ωB97M-V": {"on_each_member's_sign": {"agree": 3, "disagree": 0}, "on_each_pair's_order": {"agree": 2, "disagree": 0, "too_close_to_tell": 1}, "mean_difference": -0.39, "mean_absolute_difference_as_percent_of_the_mean_size": 5.1, "mean_absolute_difference_in_changes_between_members_as_percent_of_their_mean_size": 9.3}, "CCSD(T) against ωB97M-V": {"on_each_member's_sign": {"agree": 2, "disagree": 0}, "on_each_pair's_order": {"agree": 0, "disagree": 0, "too_close_to_tell": 1}, "mean_difference": -0.265, "mean_absolute_difference_as_percent_of_the_mean_size": 3.1, "mean_absolute_difference_in_changes_between_members_as_percent_of_their_mean_size": null}}}, {"quantity": "the adiabatic ionisation energy, in eV", "methods_and_checks": ["Single points in PySCF, in a triple-zeta basis with diffuse functions (quadruple zeta for CCSD(T)), on ωB97X-D3(BJ) structures, with a shared spin–orbit shift and, unless the value is vertical, zero-point energy. A member may never have been made. Each ion has the lowest form that any start reached. Other isomers weren't searched for, and may lie lower. The check that follows covers only the members that are marked as within it. On 23 measured adiabatic ionisation energies of transition metals' compounds (small oxides, carbonyls, Cp compounds and three monofluorides), ωB97M-V is off by a mean of 0.22 eV (2.9%), which passes the limit of 5% that was set beforehand, as do its trends."], "members": [{"member": "TiF2(NH2) (X = F)", "ωB97M-V": 8.22, "PBE0-D3(BJ)": 8.12, "r²SCAN-D4": 7.88, "B2GP-PLYP-D3(BJ)": 8.05, "CCSD(T)": 8.11}, {"member": "TiCl2(NH2) (X = Cl)", "ωB97M-V": 8.26, "PBE0-D3(BJ)": 8.1, "r²SCAN-D4": 7.83, "B2GP-PLYP-D3(BJ)": 7.91, "CCSD(T)": 8.0}, {"member": "Ti(NH2)(NMe2)2 (X = NMe2, dimethylamido)", "ωB97M-V": 5.94, "PBE0-D3(BJ)": 5.81, "r²SCAN-D4": 5.65, "B2GP-PLYP-D3(BJ)": 5.57}], "agreement": {"margin": 0.05, "all methods": {"on_each_member's_sign": {"agree": 3, "disagree": 0}, "on_each_pair's_order": {"agree": 2, "disagree": 0, "too_close_to_tell": 1}}, "PBE0-D3(BJ) against ωB97M-V": {"on_each_member's_sign": {"agree": 3, "disagree": 0}, "on_each_pair's_order": {"agree": 2, "disagree": 0, "too_close_to_tell": 1}, "mean_difference": -0.13, "mean_absolute_difference_as_percent_of_the_mean_size": 1.7, "mean_absolute_difference_in_changes_between_members_as_percent_of_their_mean_size": 2.6}, "r²SCAN-D4 against ωB97M-V": {"on_each_member's_sign": {"agree": 3, "disagree": 0}, "on_each_pair's_order": {"agree": 2, "disagree": 0, "too_close_to_tell": 1}, "mean_difference": -0.353, "mean_absolute_difference_as_percent_of_the_mean_size": 4.7, "mean_absolute_difference_in_changes_between_members_as_percent_of_their_mean_size": 6.0}, "B2GP-PLYP-D3(BJ) against ωB97M-V": {"on_each_member's_sign": {"agree": 3, "disagree": 0}, "on_each_pair's_order": {"agree": 2, "disagree": 0, "too_close_to_tell": 1}, "mean_difference": -0.297, "mean_absolute_difference_as_percent_of_the_mean_size": 4.0, "mean_absolute_difference_in_changes_between_members_as_percent_of_their_mean_size": 8.6}, "CCSD(T) against ωB97M-V": {"on_each_member's_sign": {"agree": 2, "disagree": 0}, "on_each_pair's_order": {"agree": 0, "disagree": 0, "too_close_to_tell": 1}, "mean_difference": -0.185, "mean_absolute_difference_as_percent_of_the_mean_size": 2.2, "mean_absolute_difference_in_changes_between_members_as_percent_of_their_mean_size": null}}}, {"quantity": "the adiabatic electron affinity, in eV", "methods_and_checks": ["Single points in PySCF, in a triple-zeta basis with diffuse functions (quadruple zeta for CCSD(T)), on ωB97X-D3(BJ) structures, with a shared spin–orbit shift and, unless the value is vertical, zero-point energy. A member may never have been made. Each ion has the lowest form that any start reached. Other isomers weren't searched for, and may lie lower. The check that follows covers only the members that are marked as within it. On 36 measured adiabatic electron affinities of transition metals' compounds (mostly oxides and carbonyls, with only two halides), ωB97M-V is off by a mean of 0.20 eV (9.8%), which passes the limit of 12% that was set beforehand, as do its trends."], "members": [{"member": "TiF2(NH2) (X = F)", "note": "The methods disagree on the spin of TiF2(NH2)⁻: the triplet is lower in PBE0-D3(BJ) and B2GP-PLYP-D3(BJ), by up to 0.12 eV. The relaxed TiF2(NH2)⁻ is taken as the singlet in every method. In ωB97M-V, TiF2(NH2)⁻ is a mixture of spins (⟨S²⟩ is 0.35, against 0.00 for a pure singlet), and no energy is corrected for that.", "ωB97M-V": 0.53, "PBE0-D3(BJ)": 0.41, "r²SCAN-D4": 0.41, "B2GP-PLYP-D3(BJ)": 0.39, "CCSD(T)": 0.48}, {"member": "TiCl2(NH2) (X = Cl)", "ωB97M-V": 1.32, "PBE0-D3(BJ)": 1.23, "r²SCAN-D4": 1.08, "B2GP-PLYP-D3(BJ)": 1.18, "CCSD(T)": 1.16}, {"member": "Ti(NH2)(NMe2)2 (X = NMe2, dimethylamido)", "note": "In ωB97M-V the anion lies above the neutral and a free electron, so it's at best metastable. The singlet of Ti(NH2)(NMe2)2⁻ lies too close to its triplet to be sure of its spin.", "ωB97M-V": -0.03, "PBE0-D3(BJ)": 0.01, "r²SCAN-D4": -0.05, "B2GP-PLYP-D3(BJ)": -0.08}], "agreement": {"margin": 0.05, "all methods": {"on_each_member's_sign": {"agree": 2, "disagree": 0, "too_close_to_tell": 1}, "on_each_pair's_order": {"agree": 3, "disagree": 0}}, "PBE0-D3(BJ) against ωB97M-V": {"on_each_member's_sign": {"agree": 2, "disagree": 0, "too_close_to_tell": 1}, "on_each_pair's_order": {"agree": 3, "disagree": 0}, "mean_difference": -0.0567, "mean_absolute_difference_as_percent_of_the_mean_size": 13.3, "mean_absolute_difference_in_changes_between_members_as_percent_of_their_mean_size": 11.9}, "r²SCAN-D4 against ωB97M-V": {"on_each_member's_sign": {"agree": 2, "disagree": 0, "too_close_to_tell": 1}, "on_each_pair's_order": {"agree": 3, "disagree": 0}, "mean_difference": -0.127, "mean_absolute_difference_as_percent_of_the_mean_size": 20.2, "mean_absolute_difference_in_changes_between_members_as_percent_of_their_mean_size": 16.3}, "B2GP-PLYP-D3(BJ) against ωB97M-V": {"on_each_member's_sign": {"agree": 2, "disagree": 0, "too_close_to_tell": 1}, "on_each_pair's_order": {"agree": 3, "disagree": 0}, "mean_difference": -0.11, "mean_absolute_difference_as_percent_of_the_mean_size": 17.6, "mean_absolute_difference_in_changes_between_members_as_percent_of_their_mean_size": 6.7}, "CCSD(T) against ωB97M-V": {"on_each_member's_sign": {"agree": 2, "disagree": 0}, "on_each_pair's_order": {"agree": 1, "disagree": 0}, "mean_difference": -0.105, "mean_absolute_difference_as_percent_of_the_mean_size": 11.4, "mean_absolute_difference_in_changes_between_members_as_percent_of_their_mean_size": 13.9}}}, {"quantity": "the peak of the total cross section for ionisation by electrons, in Å²", "methods_and_checks": ["The binary-encounter-Bethe (BEB) model, on PySCF's Hartree–Fock orbitals with its threshold moved to DFT's ionisation energy, or on G₀W₀'s levels from ωB97X-D3(BJ). Both have core potentials beyond Ne. On 1 measured peak cross section of a transition metal's compound, BEB on Hartree–Fock's levels is off by 0.30 Å² (2.0%), but that is too few to judge."], "members": [{"member": "TiF2(NH2) (X = F)", "BEB on Hartree–Fock's levels": 7.41, "BEB on G₀W₀'s levels": 8.69}, {"member": "TiCl2(NH2) (X = Cl)", "BEB on Hartree–Fock's levels": 11.9, "BEB on G₀W₀'s levels": 13.3}, {"member": "Ti(NH2)(NMe2)2 (X = NMe2, dimethylamido)", "BEB on Hartree–Fock's levels": 21.9, "BEB on G₀W₀'s levels": 25.1}], "agreement": {"BEB on G₀W₀'s levels against BEB on Hartree–Fock's levels": {"on_each_member's_sign": {"agree": 3, "disagree": 0}, "on_each_pair's_order": {"agree": 3, "disagree": 0}, "mean_difference": 1.96, "mean_absolute_difference_as_percent_of_the_mean_size": 14.3, "mean_absolute_difference_in_changes_between_members_as_percent_of_their_mean_size": 13.3}}}, {"quantity": "the mean static electronic polarisability, in Å³", "methods_and_checks": ["ωB97M-V without its VV10 term, in PySCF, with all electrons in x2c-TZVPPall and diffuse functions. The polarisability is the electronic part alone, from the dipole in small static fields. The check that follows covers only the members that are marked as within it. On 16 measured polarisabilities (of hydrides, halides, three metallocenes and OsO4), ωB97M-V is off by a mean of 0.31 Å³ (3.6%), which passes the limit of 6% that was set beforehand, as do its trends."], "members": [{"member": "TiF2(NH2) (X = F)", "ωB97M-V": 6.51}, {"member": "TiCl2(NH2) (X = Cl)", "ωB97M-V": 10.9}, {"member": "Ti(NH2)(NMe2)2 (X = NMe2, dimethylamido)", "ωB97M-V": 18.3}]}]}